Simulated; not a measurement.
{"fragment": "cyclo[SiSiSi]", "formula": "Si3", "face": "Ir(211)", "about": "Part of a survey of atoms and small clusters of C, B, Si and P, some with N or O, which a precursor or co-reactant might leave in the thermal atomic layer deposition of Ir on itself. The slab was cut from the crystal at rev-vdW-DF2's lattice (a = 3.859 Å), and is 8.5 Å thick, with its lowest 50% of atoms held. It has (111) terraces three atoms wide, between (100) steps. In rev-vdW-DF2's tests of this slab with Cl, CO and an adatom, a finer k-mesh than the energies' moved an energy of adsorption by up to 0.008 eV (0.4%), a wider cell (where the site was the same) by 0.009 eV (0.5%), and more held layers by 0.02 eV (1.2%), where the percentages are of those energies' mean size.", "method": "Plane-wave PAW DFT. rev-vdW-DF2 made the structures and vibrations, from starts that learned potentials proposed, and r²SCAN+rVV10, optB88-vdW and RPBE are single points on those structures. optB88-vdW is close kin to rev-vdW-DF2, so their agreement shows little, and RPBE has no dispersion, so it binds large fragments too weakly. A star marks what is adsorbed. Each fragment is alone in its cell on a clean face, where a film that grows is crowded and rough. Energies are electronic, with no zero-point energy unless they say so. The slab is Ir72, with its lowest 36 atoms held, in a cell of 1.09 nm² by 22.5 Å, with a dipole correction. Its k-mesh is 2×2 shifted for structures and 3×3 shifted for energies, which are extrapolated from a Gaussian smearing of 0.2 eV. Each energy had a search for lower electronic states. rev-vdW-DF2's also tested for a magnet, and the other methods have spin only where it found one. Free molecules and solids were relaxed in rev-vdW-DF2 too, in cells and meshes of their own, and each method has one cutoff for them and the slab. Atoms count as bonded within 1.22 times the sum of their covalent radii plus 0.1 Å, and hollows of different stacking aren't told apart. Wavenumbers are with the slab held still, so by the reduced mass the stretch of a bond to one of its atoms is too low, by up to about half where that atom is much the lighter.", "search": "The learned potential PET-MAD relaxed 112 starts, which were made by docking it at random sites. Another learned potential relaxed 144 more starts. DFT relaxed 3 of the proposed structures.", "known_errors": ["Against 9 binding energies of H, O and small molecules on Ru, Rh and Ir, derived from measurements, the mean absolute error was 0.33 eV (29% of the mean size) in rev-vdW-DF2, 0.49 (43%) in r²SCAN+rVV10, 0.33 (29%) in optB88-vdW and 0.29 (25%) in RPBE. In rev-vdW-DF2, all of them were too strong. RPBE's error is mostly that of NH₃ and two alkanes, which it binds too weakly or not at all. In rev-vdW-DF2, 7 differences between them of over 0.2 eV (0.61 on average) were 25% off, and 100% had the right sign. So rev-vdW-DF2 missed our pass mark (0.2 eV and 25%, with differences under 50% off and 85% right in sign). Trends between faces are barely tested. No measured case had a halogen, a precursor or a large ligand, or was on Mo or a compound.", "No measured case had B, Si, P, a bare cluster or a C–C scission, and the error in an energy of formation grows with each atom.", "A random 75 early fragments were searched again, about three times as hard and from another seed. In rev-vdW-DF2 that found a state over 0.1 eV lower (3% of a mean formation energy) in 6 of them, by at most 0.8 eV. The larger ones among them had had about 50 to 65 starts on PET-MAD, where later ones have 112."], "first_starts_that_became_something_else_on_PET-MAD": {"3 Si*": 53, "SiSiSi*": 43, "Si2* + Si*": 16}, "outcome": "No minimum was found in which it stays whole. In rev-vdW-DF2 the lowest of its starts relaxed to 3 Si*.", "run_times": ["a search for a fragment's poses with the learned potential PET-MAD (75 atoms): 283 s on 16 vCPUs (AMD EPYC).", "relaxations with a learned potential, and not DFT (75 atoms): 17 s on one shared H100.", "rev-vdW-DF2 relaxation of a slab, 4 runs (72 to 75 atoms): 37 to 261 s each on 16 vCPUs (AMD EPYC, Intel Xeon).", "rev-vdW-DF2 single point on a slab, with a search for lower electronic states, 2 runs (72 atoms): 26 to 293 s each on 16 vCPUs (AMD EPYC).", "r²SCAN+rVV10 single point on a slab, with a search for lower electronic states (72 atoms): 165 s on 16 vCPUs (AMD EPYC).", "optB88-vdW single point on a slab, with a search for lower electronic states (72 atoms): 40 s on 16 vCPUs (AMD EPYC).", "RPBE single point on a slab, with a search for lower electronic states (72 atoms): 47 s on 16 vCPUs (AMD EPYC)."]}